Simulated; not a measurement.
{"formula": "Mg2ZrAg", "space_group": "P4/mmm", "property": "relaxed structure and formation energy", "method": {"name": "r²SCAN", "program": "dft", "known_error": "On alloys and other crystals with few anions or none in our tests, it missed measured formation enthalpies by 0.05 eV per atom and volumes by 1.5% on average. Its competing phases and elements may have used any of our builds. Put on one zero, their energies agreed within 0.13 meV per atom in nine of ten, but about one magnetic run in fifty ended in another state."}, "notes": ["A learned potential took the relaxation's first steps, and DFT finished it. No distortion of lower symmetry was looked for, except any that an order of spins or orbitals brings, so the crystal may be unstable against one.", "The hull is built from a list of measured and predicted phases of these elements, in the same method. Most of those were relaxed by a learned potential and then loosely by DFT, which in a few left the potential's cell as it was.", "In our tests the cohesive energies of 22 transition metals missed by 0.4 eV per atom on average, and a compound carries its elements' errors in proportion.", "The states at the Fermi level are averaged over about 0.1 eV.", "The formation energy is relative to hcp Mg, ω-Zr (lower in r²SCAN than its usual form) and fcc Ag.", "Our list of phases has no other structure of this formula, so none was compared.", "r²SCAN can give a metal moments that are too large, or that the real one lacks, and can choose the wrong order."], "caution": "Some of these results are doubtful; see the notes after them.", "structure": {"cell": {"a": 3.103, "c": 8.431}, "sites": [["Mg", "2g", 0, 0, 0.2792], ["Zr", "1c", 0.5, 0.5, 0], ["Ag", "1d", 0.5, 0.5, 0.5]], "relaxed_in": "r²SCAN", "before_relaxation": {"source": "a calculated one from the Alexandria database", "space_group": "P4/mmm", "cell": {"a": 3.096, "c": 8.546}, "sites": [["Mg", "2g", 0, 0, 0.2742], ["Zr", "1c", 0.5, 0.5, 0], ["Ag", "1d", 0.5, 0.5, 0.5]]}}, "values": {"formation_energy_eV_per_atom": -0.069, "energy_above_hull_meV_per_atom": 51, "cohesive_energy_eV_per_atom": 3.06, "band_gap_eV": 0.0, "states_at_fermi_level_per_eV_per_atom": 0.48, "unenhanced_sommerfeld_coefficient_mJ_per_K2_per_mol_of_atoms": 1.13, "density_g_per_cm3": 5.07, "volume_Å3_per_atom": 20.3, "magnetic_order": "antiferromagnetic", "kind_of_order_is_decided_in_this_method": false, "net_moment_μB_per_formula_unit": 0.0, "dimensions_of_bonding": 3, "is_polar": false, "nearest_neighbours_Å": {"Mg–Ag": 2.88, "Zr–Zr": 3.1}, "neighbours": {"Mg": "4 Ag at 2.88 Å, 4 Mg at 3.10 Å and 4 Zr at 3.22 Å [cuboctahedron]", "Zr": "4 Zr at 3.10 Å and 8 Mg at 3.22 Å [cuboctahedron]", "Ag": "8 Mg at 2.88 Å and 4 Ag at 3.10 Å [cuboctahedron]"}, "lowest_mixture_of_other_formulas": [{"formula": "Mg2Ag", "space_group": "Fd-3m", "share_of_atoms": 0.75, "formation_energy_eV_per_atom": -0.16, "structure_is_from": "Alexandria"}, {"formula": "Zr", "share_of_atoms": 0.25}], "energy_above_that_mixture_meV_per_atom": 51}, "notes_on_the_results": {"notes": ["The magnetic order is undecided, since the lowest states are too close to rank with confidence.", "In its magnetic order, a distortion shifts atoms by up to 0.03 Å, which is averaged out in the structure that is given."]}, "run_times": {"relaxation_and_ground_state": ["The learned potential PET-MAD, first guess at the structure, which DFT may not use (4 atoms): 9 s on 4 vCPUs (Intel Xeon).", "r²SCAN single point, 8 runs: from 6 s (4 atoms, 100 k-points, spin-polarised) to 33 s (8 atoms, 256 k-points, spin-polarised, light settings) on 4 vCPUs (AMD EPYC), summing to 97 s.", "r²SCAN single point, 5 runs (spin-polarised): from 13 s (16 atoms, 96 k-points, light settings) to 37 s (16 atoms, 768 k-points) on 16 vCPUs (AMD EPYC), summing to 1.8 min.", "r²SCAN relaxation (4 atoms, 432 k-points, spin-polarised, 6 steps): 21 s on 4 vCPUs (AMD EPYC).", "r²SCAN relaxation, 3 runs (spin-polarised, 5 steps): from 20 s (4 atoms, 2,560 k-points) to 31 s (16 atoms, 108 k-points) on 16 vCPUs (AMD EPYC), summing to 73 s.", "r²SCAN single point, 3 runs (8 atoms, spin-polarised, light settings): from 14 s to 85 s (both of those: 192 k-points) on 4 vCPUs (AMD EPYC), summing to 2.0 min.", "r²SCAN single point with band energies (16 atoms, 768 k-points, bands at 145 k-points, spin-polarised): 80 s on 16 vCPUs (AMD EPYC).", "Together these used 86 vCPU-minutes."]}}